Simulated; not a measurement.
{"property": "capture of carriers at a defect's level", "host": "zinc-blende GaAs", "formula": "GaAs", "space_group": "F-43m", "defect": "a vacancy of As", "symbol": "v_As", "level": "(+1/0)", "series": ["Capture at the levels of v_As in zinc-blende GaAs", "Capture at the (+1/0) level of v_As in zinc-blende GaAs, alone and with a neighbouring defect", "Capture at the (+1/0) level of defects on a site of As in zinc-blende GaAs", "Capture at the (+1/0) level of a vacancy on an anion's site, in several hosts"], "method": "Every value is calculated by DFT, and not measured, in our plane-wave PAW DFT code. Each is under its method's name: the screened hybrid HSE06; DD-r²SCAN, which is r²SCAN with a share of 1/ε∞ = 0.086 of unscreened exact exchange; the middle-range hybrid HISS; or plain r²SCAN, whose gap is too narrow. The cell has 216 sites, on r²SCAN's lattice, with one mean-value k-point and smooth cutoffs centred on 300 eV (HSE06 and HISS) and 360 eV (DD-r²SCAN and r²SCAN). The defect's runs and the band edges take large frozen cores for As. Each charge's start came from a search of many sites, shapes and spins in r²SCAN and HSE06, on an earlier build. HSE06 relaxed those starts. To find two states that a downhill path joins, one charge's structure is then given the other charge and relaxed. Each method relaxed both states at those spins, and followed each along the line through the minima, with closed shells kept unpolarised. Lower electronic states were searched for at both minima's structures, and not at the other points. The points take a looser SCF tolerance than the default, which moved a test's energy by under 0.2 meV. Where the carrier leaves its orbital on the defect, the difference of the two curves is extended as a straight line. Levels have Kumagai and Oba's correction (Phys. Rev. B 89, 195205), and count from that method's own band edges. The ions beyond the cell are added, as a second vibration that a point charge displaces, to the relaxation energies, Huang–Rhys factors, light, barriers and cross-sections. Cross-sections follow Alkauskas, Yan and Van de Walle (Phys. Rev. B 90, 075202), on each method's anharmonic curves. All take HSE06's electron–phonon coupling with the bands within 26 meV of the edge, uncorrected for the cell's charge, and a point charge's Sommerfeld factor at HSE06's harmonic mean mass. That analysis is by our own code. There is no spin–orbit coupling, dispersion term, vibrational entropy or narrowing of the gap by vibrations.", "lab_check": {"result": "This kind missed most of the marks that were set before it was compared with measurements. Only its levels passed. The figures are HSE06's, mostly for Si, Ge and GaN, and no gate oxide or silicon nitride was checked.", "levels": "Passed in HSE06 and DD-r²SCAN, and missed in the other two. 55 of 57 were found, and missed by 0.13 eV on average (10% of the gap), and by up to 0.67. DD-r²SCAN's missed by 0.13, HISS's by 0.18 and r²SCAN's by 0.28. Differences within a host missed by 0.14 eV, which is 90% of their mean size, though those over 0.2 eV had the right sign in 93% of pairs. The only three in oxides (Ga₂O₃ and ZnO) were all about 0.4 eV too shallow (34 to 71% of their depth). HSE06's gaps of GaN and AlN are 8% too narrow, and the other hybrids' 5 to 16% too wide. Oxides' gaps may be further off.", "relaxation_energies": "Missed. 20 were too large by 0.17 eV on average (53% of the measured mean), as an offset and not a factor, and the other hybrids' were larger still. In GaN about 0.07 eV of that comes from how the measured ones are defined. Changes within a host were good to 28%, and those over 0.1 eV had the right sign in 96% of pairs. Ten phonon energies were 37% too low, largely as they leave out the ions beyond the cell.", "light": "Missed. All 16 energies were too low, by 0.45 eV on average (17%; DD-r²SCAN's missed by 12% and HISS's by 11%) and by up to 1.3 in ZnO, though changes over 0.2 eV within a host all had the right sign. Ten widths in GaN were within 11% on average, but their order was unreliable.", "cross_sections": "Missed badly. 30 of 44 got a value. The 16 that release under three times their relaxation energy were off by a median factor of 10, and by up to 10⁵. The other 14 were off by a median factor of about 6,000, and by up to 10¹⁰ or more, nearly all too low, as were all 7 at attractive centres.", "barriers": "Missed. The cross-sections' own had a value for only 11, which missed by 0.02 eV on average, or as much as their size. Of the 16 classical barriers on the curves, 8 were under 0.1 eV, and the rest were 0.12 to 2.3 eV. So a high barrier or a small cross-section here doesn't show that the real capture is slow."}, "known_error": "A random sample, of 69 levels of 25 defects, was repeated in HSE06 in a cell about twice as large, at one k-point. In gaps over 2 eV the levels moved by 0.3% of the gap on average, the relaxation energies by 1.5% of their mean and the barriers by 5% of theirs. In narrower gaps those were 1.3%, 7% and 27%, the last mostly in a few cases. Cross-sections typically moved under twofold, but at worst by over 10⁵ (in Ge). By the later, fuller set of those repeats, about one in nine distances between the minima, and one in seven Huang–Rhys factors, moved by 10% or more. Searching 26 crossings in all coordinates changed their barriers by about 20% of their mean, and lowered 5 by over 0.1 eV. In a small cell, VASP's HSE06 repeated 172 sums of the two relaxation energies to 0.3% of their mean in the wider gaps, and to 0.5% in the narrower. In one more it ended in another electronic state, and was 55% higher. A barrier that rests on an extended curve is rough. Searching 61 defects again, with three times the random moves, found a lower state at 7 of their 183 stable charges (4%).", "definitions": "Q is the mass-weighted distance along the straight line from the higher charge's minimum (x = 0) to the lower's (x = 1). A charge's relaxation energy is its energy at the other's structure above its own minimum. Its phonon energy is from the cell's curvature along Q about that minimum, and its Huang–Rhys factor counts the phonons in its relaxation. A barrier on the curves is the least classical energy at which the two states meet, with the carrier at its band's edge. Tunnelling or a crossing off the line can make a real activation energy far lower, and a repulsive centre's field adds to it. Marcus's is (released − λ)²/4λ, for the mean relaxation energy λ, where the two are within twofold. A capture is inverted if it releases more than the final charge's relaxation energy. Light's energies are vertical ones, between the level and that band's edge. They're given where they lie in the gap and both charges keep the carrier on the defect, and don't show that it glows. A width is at half height, for a Gaussian. It takes one vibration along the line for all those in the cell, and so is narrower than they would give wherever soft and stiff ones both take part. A cross-section is for direct capture by many phonons alone, into one final structure, and is the coefficient over √(3kT/m), with the density-of-states mass. It leaves out capture through excited or hydrogen-like states, other vibrations, Auger capture and light, so a real one can be far larger. The carrier is taken to be in its band, though many oxides trap holes by themselves. A host's atom between the sites, with an empty site beside it, has sometimes just swung aside by about 1 Å, with its bonds whole. A small v is a vacancy.", "notes_with_values_in_HSE06_unless_they_name_another_method": ["Some of these results are doubtful; see the notes after them."], "band_gap_eV": {"HSE06": 1.35, "DD-r²SCAN": 1.35, "HISS": 1.72, "r²SCAN": 0.96}, "level_above_valence_band_eV": {"HSE06": 0.91, "DD-r²SCAN": 0.87, "HISS": 1.15, "r²SCAN": 0.64}, "distance_between_the_minima_u½Å": {"HSE06": 5.5, "DD-r²SCAN": 5.35, "HISS": 5.04, "r²SCAN": 5.45}, "longest_move_of_an_atom_Å": {"HSE06": 0.6, "DD-r²SCAN": 0.58, "HISS": 0.54, "r²SCAN": 0.59}, "part_of_each_relaxation_energy_from_ions_beyond_the_cell_eV": 0.01, "states": [{"charge": 1, "net_spin_μB": 0, "structure_in_HSE06": "A 4-fold site of As is empty.", "relaxation_energy_eV": {"HSE06": 0.39, "DD-r²SCAN": 0.39, "HISS": 0.44, "r²SCAN": 0.35}, "phonon_energy_meV": {"HSE06": 11, "DD-r²SCAN": 12, "HISS": 13, "r²SCAN": 11}, "Huang_Rhys_factor": {"HSE06": 33.0, "DD-r²SCAN": 32.0, "HISS": 34.0, "r²SCAN": 31.0}}, {"charge": 0, "net_spin_μB": 1, "structure_in_HSE06": "A 4-fold site of As is empty. Of the host's other atoms, these have drawn together: Ga–Ga from 4.01 to 2.88 Å.", "relaxation_energy_eV": {"HSE06": 0.47, "DD-r²SCAN": 0.48, "HISS": 0.48, "r²SCAN": 0.45}, "phonon_energy_meV": {"HSE06": 12, "DD-r²SCAN": 13, "HISS": 14, "r²SCAN": 12}, "Huang_Rhys_factor": {"HSE06": 38.0, "DD-r²SCAN": 38.0, "HISS": 35.0, "r²SCAN": 37.0}}], "electron_capture": {"reaction": "v_As(+1) + e⁻ → v_As(0)", "centre": "attractive", "energy_released_eV": {"HSE06": 0.44, "DD-r²SCAN": 0.48, "HISS": 0.56, "r²SCAN": 0.31}, "barrier_rests_on_an_extended_curve_in": "HISS and r²SCAN", "barrier_on_the_curves_eV": {"HSE06": 0.0, "DD-r²SCAN": 0.0, "HISS": 0.01, "r²SCAN": 0.01}, "Marcus's_barrier_eV": {"HSE06": 0.0, "DD-r²SCAN": 0.0, "HISS": 0.01, "r²SCAN": 0.0}, "emitted_light_eV": {"HISS": 0.08}, "absorbed_light_that_frees_the_carrier_eV": {"HSE06": 0.83, "DD-r²SCAN": 0.87, "HISS": 1.0, "r²SCAN": 0.66}, "direct_multiphonon_cross_section_at_300_K_cm²": {"HSE06": 1.3e-14, "DD-r²SCAN": 1.3e-14, "HISS": 1.2e-14, "r²SCAN": 4.9e-15}, "its_range_among_the_hybrids_in_decades": 0.0, "in_HSE06": {"coupling_eV_per_u½Å": 0.0068, "coupling_taken_at": "v_As(0)", "Sommerfeld_factor_at_300_K": 3.2, "coefficient_at_300_K_cm³_per_s": 6.2e-07, "cross_section_cm²": {"150 K": 3.4e-14, "450 K": 7.5e-15}, "its_activation_energy_near_300_K_eV": -0.04}}, "hole_capture": {"reaction": "v_As(0) + h⁺ → v_As(+1)", "centre": "neutral", "energy_released_eV": {"HSE06": 0.91, "DD-r²SCAN": 0.87, "HISS": 1.15, "r²SCAN": 0.64}, "barrier_rests_on_an_extended_curve_in": "HISS", "barrier_on_the_curves_eV": {"HSE06": 0.63, "DD-r²SCAN": 0.54, "HISS": 0.85, "r²SCAN": 0.19}, "Marcus's_barrier_eV": {"HSE06": 0.14, "DD-r²SCAN": 0.11, "HISS": 0.26, "r²SCAN": 0.04}, "emitted_light_eV": {"HSE06": 0.52, "DD-r²SCAN": 0.48, "HISS": 0.72, "r²SCAN": 0.29}, "its_width_at_0_K_eV": {"HSE06": 0.13, "DD-r²SCAN": 0.13, "HISS": 0.16, "r²SCAN": 0.12}, "absorbed_light_that_frees_the_carrier_eV": {"HISS": 1.64}, "direct_multiphonon_cross_section_at_300_K_cm²": {"HSE06": 7.3e-21, "DD-r²SCAN": 5.5e-20, "HISS": 1.3e-23, "r²SCAN": 1.9e-16}, "its_range_among_the_hybrids_in_decades": 3.6, "in_HSE06": {"coupling_eV_per_u½Å": 0.0086, "coupling_taken_at": "v_As(+1)", "Sommerfeld_factor_at_300_K": 1.0, "coefficient_at_300_K_cm³_per_s": 1.1e-13, "cross_section_cm²": {"150 K": 2.6e-23, "450 K": 2.2e-19}, "its_activation_energy_near_300_K_eV": 0.22}}, "agreement_between_methods": {"the_level_lies": {"in the gap's upper half": "HSE06, DD-r²SCAN, HISS and r²SCAN"}, "the_lower_barrier_on_the_curves_is": {"the electron's": "HSE06, DD-r²SCAN, HISS and r²SCAN"}, "the_electron's_capture_is": {"not inverted": "HSE06, DD-r²SCAN and r²SCAN", "inverted": "HISS"}, "the_hole's_capture_is": {"inverted": "HSE06, DD-r²SCAN, HISS and r²SCAN"}, "range_of_λ_among_the_hybrids_as_percent_of_its_mean": 7}, "atoms_in_HSE06": {"orbital_that_takes_the_carrier": "By Löwdin's projections at x = 0.4 and one k-point, which can make like atoms differ, it has 42% on Ga4 (mostly p), and 10% on the half of the atoms that is furthest from the defect.", "bonds_and_near_distances_that_change_most_Å_from_+1_to_0": ["Ga4–Ga2 4.107 → 3.567", "Ga4–Ga1 4.108 → 3.569", "Ga4–Ga3 4.685 → 4.164", "Ga1–Ga2 3.008 → 2.884", "Ga4–As5 2.398 → 2.491", "Ga4–As3 2.402 → 2.485", "Ga4–As4 2.402 → 2.485", "Ga2–As1 2.599 → 2.632", "Ga1–As2 2.600 → 2.632"], "shortest_distances_between_a_vacancy's_neighbours_Å": ["Ga–Ga 3.01 → 2.88 (4.01 in the perfect crystal)", "Ga–Ga 4.11 → 3.57 (4.01 in the perfect crystal)", "Ga–Ga 4.11 → 3.57 (4.01 in the perfect crystal)", "Ga–Ga 4.05 → 4.05 (4.01 in the perfect crystal)", "Ga–Ga 4.05 → 4.05 (4.01 in the perfect crystal)", "Ga–Ga 4.68 → 4.16 (4.01 in the perfect crystal)"], "columns": "atom | place at x = 0, in Å from the defect's middle | move to x = 1, in Å | moments at x = 0 and 1, in μB | Bader charges likewise", "nearest_atoms": ["Ga1 | -1.07 1.35 1.06 | 0.05 0.01 -0.03 | 0.00 0.05 | 0.53 0.55", "Ga2 | 1.06 1.35 -1.07 | -0.04 0.01 0.05 | 0.00 0.05 | 0.53 0.55", "Ga3 | -1.64 -1.62 -1.64 | 0.02 -0.02 0.02 | 0.00 0.01 | 0.73 0.74", "Ga4 | 1.67 -1.65 1.67 | -0.35 0.33 -0.35 | 0.00 0.35 | 0.75 0.52", "As1 | 2.66 0.06 -2.66 | -0.01 0.00 0.03 | 0.00 0.00 | -0.78 -0.78", "As2 | -2.66 0.06 2.66 | 0.03 0.00 -0.01 | 0.00 0.00 | -0.78 -0.78", "As3 | -0.03 -2.86 2.86 | 0.06 0.04 -0.04 | 0.00 0.06 | -0.80 -0.80", "As4 | 2.86 -2.86 -0.03 | -0.04 0.04 0.06 | 0.00 0.06 | -0.80 -0.80", "As5 | 2.87 0.04 2.87 | -0.05 -0.06 -0.05 | 0.00 0.05 | -0.80 -0.81"]}, "curves_in_HSE06": {"columns": "x | Q in u½Å | the cell's energy in eV above its own minimum, of v_As(+1) | of v_As(0). Brackets mark a point that the curve leaves out, as one charge's electrons are changing their state there or before it, and a dash one that wasn't obtained.", "points": ["-2.00 | -11.03 | 2.375 | –", "-1.50 | -8.27 | 1.318 | –", "-1.00 | -5.52 | 0.560 | –", "-0.50 | -2.76 | 0.130 | (0.679)", "0.00 | 0.00 | 0.000 | 0.452", "0.20 | 1.10 | 0.018 | 0.314", "0.40 | 2.20 | 0.068 | 0.185", "0.60 | 3.30 | 0.146 | 0.085", "0.80 | 4.40 | 0.249 | 0.021", "1.00 | 5.50 | 0.374 | 0.000", "1.50 | 8.26 | 0.779 | 0.132", "2.00 | 11.02 | 1.331 | 0.520", "2.50 | 13.78 | (2.054) | 1.155", "3.00 | 16.53 | (2.955) | 2.016"]}, "host_crystal": {"primitive_cell_Å": ["2.8340 -2.8341 0.0000", "-2.8340 0.0000 -2.8340", "2.8340 2.8341 0.0000"], "supercell_matrix": [[3, 6, 3], [3, 0, 3], [3, 0, -3]], "nearest_image_Å": 17, "means_over_directions_in_r²SCAN": {"optical_permittivity": 11.67, "static_permittivity": 13.6, "mean_longitudinal_optical_phonon_meV": 36}, "masses_of_one_band_and_valley_in_HSE06": {"electron": {"density_of_states": 0.061, "harmonic_mean": 0.061}, "hole": {"density_of_states": 0.58, "harmonic_mean": 0.13}}}, "notes_on_the_results": {"notes_with_values_in_HSE06_unless_they_name_another_method": ["v_As(0) is never the lowest charge (a negative U), by at least 0.13 eV: +1 and -1 are equal at 0.78 eV from the valence band's edge.", "In r²SCAN the curves leave out one or more points at or between the minima, from where the energy or slope breaks from their trend, so barriers beyond that are less sure.", "In this host bonds that should be equal can come out slightly unequal. "]}, "run_times": ["HSE06 relaxation and search for lower electronic states in our DFT code, 3 runs (215 atoms): 22 to 37 s each on one H200.", "HSE06 in our DFT code: both charges' relaxations, the points of both curves, and the searches for lower electronic states (215 atoms): 229 s on one H200.", "HSE06 relaxation of the perfect supercell, and band edges in the primitive cell, in our DFT code (216 atoms): 13 s on one H200.", "HSE06 electron–phonon couplings with the band edges in our DFT code (215 atoms): 164 s on one H200.", "DD-r²SCAN in our DFT code: both charges' relaxations, the points of both curves, and the searches for lower electronic states (215 atoms): 322 s on one H200.", "DD-r²SCAN relaxation of the perfect supercell, and band edges in the primitive cell, in our DFT code (216 atoms): 17 s on one H100.", "HISS in our DFT code: both charges' relaxations, the points of both curves, and the searches for lower electronic states (215 atoms): 331 s on one H200.", "HISS relaxation of the perfect supercell, and band edges in the primitive cell, in our DFT code (216 atoms): 24 s on one H100.", "r²SCAN in our DFT code: both charges' relaxations, the points of both curves, and the searches for lower electronic states (215 atoms): 1,675 s on 32 vCPUs (AMD EPYC).", "r²SCAN relaxation of the perfect supercell, and band edges in the primitive cell, in our DFT code (216 atoms): 34 s on 32 vCPUs (AMD EPYC)."]}